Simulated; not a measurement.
{"formula": "LaPd4Au2", "space_group": "I4/mmm", "property": "orbital make-up of the electronic states", "method": {"name": "r²SCAN, with Löwdin's projections of the states", "program": "our DFT code", "known_error": "In our tests on 61 crystals, our DFT code and VASP agreed within 0.05 eV on a centre and 1 point on a share nine times in ten, but another choice of orbitals often changes a share by 10 to 60% of itself, and typically moves a centre by 0.1 eV, or by 0.3 for an early metal's d and 0.7 for a metal's p."}, "notes": ["Our DFT code projects the states on free atoms' orbitals, made orthogonal by Löwdin's method, and our own script averages over energy, so counts and shares are approximate.", "A shell's centre is the mean energy of the middle 80% of its filled states, over all its element's atoms, and its marks are the means around their 10% and 90% points. Its count includes its share of the bonds, so a formally empty shell has one too.", "Energies are from the Fermi level, and states are counted down to −12 eV, or −17 for La 5d. A shell may have gaps between its marks, so its centre is a mean and needn't be a level. Weight in a distant band can pull a mark far out, and the centre too.", "Densities of states are of both spins, and are converged to about 5%, except beside narrow peaks and in dips. Those at the Fermi level are averaged over about 0.1 eV, so beside a steep edge they take in its tail.", "The rest of the states lies in shells that aren't named, such as most elements' outer s, or in no orbital, as between the atoms. Most metals' empty p shells aren't projected on, so their neighbours' counts and shares take in part of that weight.", "The d shell of La is wide enough to take in part of the neighbours' states, so its weight in the filled states and at the Fermi level can be too high.", "The f shell of La is empty in the free atom, so its count is mixed in from other states, and its weight in the filled states and at the Fermi level depends much on the projection.", "These states are calculated without spin–orbit coupling, which would split Au 5d."], "values": {"filled_shells": {"La 5d": {"electrons_per_atom": 1.9, "centre_eV": -3.1, "lower_mark_eV": -5.4, "upper_mark_eV": -0.8}, "La 4f": {"electrons_per_atom": 0.2, "centre_eV": -2.31, "lower_mark_eV": -4.4, "upper_mark_eV": -0.9}, "Pd 4d": {"electrons_per_atom": 9.4, "centre_eV": -2.5, "lower_mark_eV": -4.5, "upper_mark_eV": -1.0}, "Au 5d": {"electrons_per_atom": 9.7, "centre_eV": -4.42, "lower_mark_eV": -5.8, "upper_mark_eV": -1.8}}, "states_at_the_fermi_level_per_eV_per_atom": 0.37, "mean_states_per_eV_per_atom_in_ranges_from_the_fermi_level": {"−1.5 to 0 eV": 1.13, "−0.3 to 0 eV": 0.32, "0 to 0.3 eV": 0.4, "0 to 1.5 eV": 0.39}, "shares_at_the_fermi_level_percent": {"Pd 4d": 34, "La 5d": 16, "Au 5d": 9, "La 4f": 2, "the rest": 39}, "states_at_the_fermi_level_per_eV_per_atom_of_its_element": {"La 5d": 0.4, "La 4f": 0.045, "Pd 4d": 0.22, "Au 5d": 0.12}}, "structure": {"cell": {"a": 6.823, "c": 5.493}, "sites": [["La", "2a", 0, 0, 0], ["Pd", "8h", 0.2994, 0.2994, 0], ["Au", "4d", 0, 0.5, 0.25]], "relaxed_in": "r²SCAN", "starting_structure": "a calculated one from the Alexandria database"}, "ground_state": {"method": "r²SCAN", "program": "our DFT code", "energy_above_hull_meV_per_atom": 20, "magnetic_order": "none"}, "notes_on_the_results": {"notes": ["Within 1.5 eV of the Fermi level the density of states, per eV and atom and averaged over about 0.1 eV, is highest (2.36) at −0.85 eV. Within 1.5 eV of the Fermi level it is lowest (0.26) at +0.55 eV."]}, "run_times": {"this_property": ["Our DFT code, r²SCAN single point with density of states (7 atoms, 8×8×8 k-mesh, 15×15×15 k-mesh for the density of states): 18 s on 16 vCPUs (AMD EPYC)."]}}